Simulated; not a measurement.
{"formula": "MgF2", "space_group": "Pbcn", "property": "quasiparticle band gap", "method": {"name": "G₀W₀ from r²SCAN, without phonons or spin–orbit coupling", "program": "dft", "known_error": "In our tests on 11 crystals to which it gave over 7 eV, G₀W₀ from r²SCAN missed the measured band gap by 0.45 eV on average and by up to 0.9, and was too wide in all five oxides and too narrow in three of four fluorides."}, "notes": ["Excitons absorb light below this gap: in our calculations on halides by 0.1 eV in a network with a narrow gap, as in PbI₂, and by 0.5 to 2.3 eV where the gap is wide or the complexes are separate, as in NaCl, LiF and Cs₂TiBr₆.", "The DFT code gives the quasiparticle levels, and our own scripts extrapolate them in plane waves and k-points and interpolate them onto a denser mesh of k-points.", "Coordinates of k are in the reciprocal axes of the conventional cell."], "caution": "Some of these results are doubtful; see the notes after them.", "structure": {"cell": {"a": 4.582, "b": 5.554, "c": 5.045}, "sites": [["Mg", "4c", 0, 0.1565, 0.25], ["F", "8d", 0.2297, 0.1151, 0.5822]], "relaxed_in": "r²SCAN", "starting_structure": "a calculated one from the Materials Cloud three-dimensional crystals database, as copied in the data set Massive Atomic Diversity"}, "values": {"band_gap_eV": 12.79, "gap_type": "direct, or nearly so", "valence_top_at": "Γ", "conduction_bottom_at": "Γ", "least_direct_gap_eV": 12.79, "numerical_error_eV": 0.18, "quasiparticle_weight_at_valence_top": 0.84, "quasiparticle_weight_at_conduction_bottom": 0.9, "gap_between_the_same_states_in_r²SCAN_eV": 8.27, "gap_between_the_same_states_with_bare_exchange_eV": 20.0}, "measured": ["Measured on MgF2 (P42/mnm): band gap 12.4 eV (reflectance).", "Measured on MgF2 (P42/mnm): band gap 12.2 eV.", "Measured on MgF2 (P42/mnm): band gap 12.0 eV.", "Measured on MgF2 (P42/mnm): optical gap 11.8 eV (single crystal)."], "ground_state": {"method": "r²SCAN", "program": "dft", "energy_above_hull_meV_per_atom": 7, "band_gap_eV": 8.27, "magnetic_order": "none"}, "notes_on_the_results": {"notes": ["Other k-points, in another valley or along a flat band, lie so near an edge in energy that whether the gap is direct is too close to tell. Taken at face value, the valence band is 0.02 eV lower at a point near k = (0, 0.2, 0.17) than at Γ.", "On 32 k-points, with the screening and the empty bands cut off at 100 eV, G₀W₀'s gap is an unconverged 11.92 eV. Extrapolating the mesh, from 16 and 32 points, changes that by −0.02 eV. Extrapolating the basis, by runs with harder PAW files and cutoffs of up to 260 eV on a coarser mesh, and by a remainder that is fitted to higher cutoffs in small cells, changes it by +0.89 eV. The numerical error is about ±0.18 eV, mostly from the basis.", "Leaving out phonons usually makes so wide a gap wider than the real one, but G₀W₀ itself can fall short here, and the two errors then partly cancel: against measured gaps with the phonons' narrowing removed, G₀W₀ from r²SCAN was 0.3 eV too narrow in MgO and 0.9 in LiF.", "The remaining notes are on the crystal's structure and ground state.", "The crystal lies 7 meV per atom above another structure of this formula, one from the Materials Project in space group P4_2/mnm."]}, "run_times": {"this_property": ["G₀W₀@r²SCAN quasiparticle energies with their ground state, 6 runs (12 atoms): from 9 s (4 k-points, 340 bands, 100 eV screening cutoff) to 48 s (4 k-points, 1,270 bands, 260 eV screening cutoff) on 4 vCPUs (AMD EPYC), summing to 2.1 min.", "r²SCAN single point with band energies (12 atoms, 72 k-points, bands at 7 k-points): 9 s on 4 vCPUs (AMD EPYC).", "Together these used 8.9 vCPU-minutes."]}}